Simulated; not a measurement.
{"formula": "KAg2ZrF8", "space_group": "P-1", "property": "refractive index and optical absorption", "method": {"name": "r²SCAN by independent particles, moved to HSE06's gap, without excitons, local fields, phonons or spin–orbit coupling", "program": "dft", "known_error": "We have no test on magnets, and in our tests on 54 other crystals with direct gaps over 1.2 eV, it missed the refractive index measured below the gap by 3% on average."}, "notes": ["The onsets share the error of HSE06's gap. We have no test on such magnets, and in our tests on 44 magnetic insulators of 3d metals HSE06 missed the measured gap by 0.7 eV on average.", "The remaining notes are on the crystal's structure and ground state.", "r²SCAN can choose the wrong magnetic order, or give one to a crystal that really has none."], "caution": "Some of these results are doubtful; see the notes after them.", "structure": {"cell": {"a": 4.72, "b": 5.391, "c": 7.572, "alpha": 94.86, "beta": 91.88, "gamma": 93.38}, "sites": [["K", "1a", 0, 0, 0], ["Ag", "2i", 0.4616, 0.4916, 0.7639], ["Zr", "1b", 0, 0, 0.5], ["F", "2i", 0.1201, 0.7711, 0.2966], ["F", "2i", 0.152, 0.7923, 0.6858], ["F", "2i", 0.3564, 0.2354, 0.5089], ["F", "2i", 0.4832, 0.2646, -0.0048]], "relaxed_in": "r²SCAN", "starting_structure": "a calculated one from the Alexandria database"}, "values": {"refractive_index_at_long_wavelengths": 1.9, "electronic_permittivity": 3.63, "refractive_index_at_589_nm": 1.39, "refractive_index_at_589_nm_by_polarisation": {"at 16° from c": 0.91, "at 22° from a": 1.52, "at 30° from b": 1.64}, "birefringence_at_long_wavelengths": 0.885, "birefringence_at_589_nm": 0.72, "abbe_number": null, "onset_of_direct_absorption_at_1_per_μm_eV": 1.23, "onset_above_band_gap_eV": 0.01, "onset_of_direct_absorption_at_10_per_μm_eV": 1.24, "direct_absorption_at_589_nm_per_μm": 3.3, "efficiency_of_an_ideal_solar_cell_0.5_μm_thick_by_direct_absorption_percent": 21.4}, "ground_state": {"method": "r²SCAN", "program": "dft", "energy_above_hull_meV_per_atom": 83, "magnetic_order": "antiferromagnetic", "kind_of_order_is_decided_in_this_method": false}, "notes_on_the_results": {"notes": ["Every transition is moved up by 0.68 eV, which makes the least direct gap 1.23 eV, as in HSE06. That is also its band gap, to within 0.02 eV.", "The transition across r²SCAN's least direct gap is weak: its Kane energy 2|p|²/m is 0.09 eV, as a mean over polarisations. No transition at that point up to 3.0 eV higher has a mean Kane energy of 1 eV. But absorption is strong just above that gap, so the transition across the least direct gap doesn't describe the edge.", "Some polarisation reaches 1 per μm at 1.23 eV, and at 1.59 eV all of them do, a spread of 0.37 eV. The first polarisation lies at 12° from c and the last nearly perpendicular to the bc plane, 76° apart.", "Up to 8 eV, the mean ε₂, smoothed by 0.1 eV, has peaks of 7.8 at 1.3 eV, 0.29 at 2.0 eV, 2.3 at 3.5 eV and 0.72 at 4.4 eV.", "Light of 589 nm lies above the direct gap, so the index there is the real part of a complex one, which we haven't tested and which can change fast with the wavelength. The mean index rises by 0.1703 from 656 to 486 nm, for an Abbe number of 2.2, which doesn't count, since the crystal absorbs at or near those wavelengths.", "Sunlight (AM1.5G) offers 39.0 mA/cm² above the band gap of 1.22 eV, of which a film 500 nm thick on a mirror, with no reflection at its front, absorbs 25.4. With only the radiative loss of a perfect absorber with that gap, a film's efficiency would be 21.4%. That is as uncertain as the absorption near the edge.", "The shift exceeds the gap that it corrects, so the strength of the absorption near the edge is uncertain. Where that absorption is strong, the index is uncertain too, even at long wavelengths. In a magnet one shift for all transitions is crude, and those within an ion's own shell, which colour many such crystals, are missing.", "The remaining notes are on the crystal's structure and ground state.", "The magnetic order is undecided, since the lowest states are too close to rank with confidence.", "The gap depends on the order: in r²SCAN and on the same k-points, another state, with a net moment of 1.0 μB per formula unit, has a gap that is 0.21 eV narrower.", "Where a spin is spread over several atoms, as here, the gap in r²SCAN was typically about half of HSE06's in our tests."]}, "run_times": {"this_property": ["HSE06 single point with band energies (24 atoms, 24 k-points, bands at 6 k-points, spin-polarised): 2.2 min on 16 vCPUs (Intel Xeon).", "r²SCAN single point with independent-particle optics (24 atoms, 108 k-points, 204 bands, k·p interpolation between the k-points, spin-polarised): 2.3 min on 16 vCPUs (Intel Xeon).", "r²SCAN single point with independent-particle optics (24 atoms, 108 k-points, 1 k-point for the optics, 42 empty bands, spin-polarised): 65 s on 16 vCPUs (Intel Xeon).", "Together these used 90 vCPU-minutes."]}}